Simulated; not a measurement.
{"formula": "InGa3O6", "space_group": "Cm", "property": "point defect", "of": {"defect": "Er on In's site"}, "method": {"name": "r²SCAN supercell at one k-point, searched from several starting structures in PBEsol, corrected for its size, and set against HSE06's band edges, with the 4f electrons of Er held in the core, as many as Er³⁺ has", "program": "VASP 6.6.1, with our DFT code for the band edges and the permittivity, and pydefect 0.10.1 for the correction", "known_error": "This sort of defect wasn't checked systematically, but donors' levels deeper than 0.1 eV were 0.4 eV from measured ones on average, and anion vacancies' 0.6 eV; any level at which the 4f shell of Er gains or loses an electron is missing, and so is any charge that needs one; formation energies were 0.5 eV off for Schottky and Frenkel pairs, nearly all in halides, and a like calculation of neutral oxygen vacancies was 0.8 eV off."}, "notes": ["Charges from +4 to −2 were calculated, in a supercell of 90 atoms whose images lie 9.5 Å apart. There, at one mean-value k-point, away from Γ, VASP relaxed 22 defect structures with PBEsol, and then, with r²SCAN, the best at each charge that the defect held. A relaxation stops, often at its first step in the second functional, once it is predicted to gain under 4 meV more in the first or 8 meV in the second, and that gain is counted. One that runs out of steps may have up to 50 meV left. The size correction (after Kumagai and Oba) uses a static permittivity of 10.1 to 19.0 by axis.", "An electron that might trap itself beside it wasn't sought. Only the nearest neighbours are listed, so longer bonds may be left out.", "The remaining notes are on the crystal's structure and ground state.", "The gap of an oxide of Zn, Cd, In or tetravalent Sn in r²SCAN is often half the real one."], "caution": "Some of these results are doubtful; see the notes after them.", "values": {"stable_charges": null, "transition_levels": null, "formation_energy_with_fermi_level_at_valence_band_top_eV": null, "formation_energy_with_fermi_level_in_mid_gap_eV": null}, "structure": {"cell": {"a": 11.506, "b": 3.174, "c": 6.763, "beta": 109.02}, "sites": [["In", "2a", 0, 0, 0], ["Ga", "2a", 0.2506, 0, 0.656], ["Ga", "2a", 0.4943, 0, 0.5226], ["Ga", "2a", 0.7876, 0, 0.2452], ["O", "2a", 0.3602, 0, 0.9164], ["O", "2a", 0.3065, 0, 0.4133], ["O", "2a", 0.6669, 0, 0.5822], ["O", "2a", 0.6329, 0, 0.074], ["O", "2a", 0.9572, 0, 0.291], ["O", "2a", 0.9924, 0, 0.6826]], "relaxed_in": "r²SCAN", "starting_structure": "a calculated one from the Alexandria database"}, "ground_state": {"method": "r²SCAN", "program": "our DFT code", "energy_above_hull_meV_per_atom": 96, "magnetic_order": "none"}, "notes_on_the_results": {"notes": ["The perfect crystal gains by a distortion that a defect or a carrier set off in another calculation, so it is probably unstable at 0 K, and these numbers are for the undistorted form.", "The band edges are HSE06's, by our DFT code, 3.3 eV apart. Aligned by the mean electrostatic potential, HSE06's valence-band top lies 0.72 eV below r²SCAN's, and its conduction-band bottom 0.29 eV above r²SCAN's, whose gap is 2.33 eV with the supercell's settings. Unless it is said below, a deep level stays put while those edges move, so its depth changes by that edge's shift.", "The defect's levels aren't settled, since at a charge of +3 and +2 the whole cell rearranged. Started from the same rearrangement, the perfect supercell gains nothing that matters in PBEsol, so the rearrangement is the defect's own, and reaches too far for this cell.", "The study goes on without counting those runs of the defect, so none of the numbers below is settled. That leaves no calculated state at a charge of +3 and +2, though one there may be stable. It may lie far lower, so any formation energy below may be far too high, and any charge beyond those that were calculated is a guess. As the Fermi level rises through the gap, the defect's charge goes from +1 to 0. (+1/0) lies 0.90 eV above the valence-band top and 2.45 eV below the conduction-band bottom: its hole traps itself on a single O (one with 1 Er and 2 Ga neighbours). That comes from the closed shell's own orbital, counted from the band edge, which avoids the self-interaction that spreads such a carrier. This level moves with that edge, so HSE06's shift is no part of its depth. This study doesn't try the perfect crystal, which may trap a hole as deeply by itself.", "At a charge of 0, it has 6 O at 2.17 to 2.27 Å, where In had 6 O at 2.12 to 2.20 Å. At a charge of +1 the defect has the trapped hole. 80% of its orbital is on one O. The O's 2 bonds to Ga, of 1.92 Å, lengthen by 0.12 Å, and its bond to Er, of 2.17 Å, lengthens by 0.15 Å.", "Formation energy, not settled: 0.53 eV with the Fermi level in mid-gap (−0.37 eV at the valence-band top and 0.53 eV at the conduction-band bottom), under the conditions of growth that favour the defect most, with chemical potentials, counted from the elements at 0 K, of −5.68 eV for Er and 0.00 eV for In, in equilibrium with solid Ga₂O₃ from the Materials Project, solid InGaO₃ from the Materials Project and solid Er₃Ga₅O₁₂ from the Materials Project. Where the energy is below zero, the defect would form until it had moved the Fermi level. These energies put the crystal 96 meV per atom above its competing phases of other formulas, so it is taken as level with them, which narrows the chemical potentials' range or fixes them.", "At a charge of +1 the defect can capture an electron from the conduction-band bottom, which frees 2.45 eV. Its luminescence isn't settled, since its levels aren't, so these numbers are only for information. The atoms then move, by 4.3 amu^½ Å in mass-weighted distance, and give 1.23 eV to phonons, so the emission peaks at 1.22 eV. Of that relaxation, 0.35 eV is the correction for the cell's size, mostly for the ions' polarisation beyond it. The motion and its forces are only those within the cell. By the forces that set off that motion, the phonons' mean energy is 47 meV, and so the Huang–Rhys factor is 26. That makes the band 0.57 eV wide at half its height in the cold, and 0.67 eV at 300 K. The two states' parabolas cross 0.30 eV up, which is the classical barrier to capture without light. Any error in HSE06's gap passes into these energies.", "At a charge of +4 at least one starting structure didn't settle, or rearranged the whole cell, and is left out. The 4f electrons of Er are held in the core, so any band edge, level or trapping that they would bring is left out.", "These further numbers aren't settled. States at a charge of +3 and +2 aren't counted, since the whole cell rearranged. If they are counted, then by r²SCAN's own states, at +3, +2 and 0, without the trapped one, (+3/0) lies 0.44 eV above the valence-band top, and the uncounted state at a charge of +2 misses being stable by 0.03 eV.", "The remaining notes are on the crystal's structure and ground state.", "The crystal's relaxation moved far from the starting structure."]}, "run_times": {"this_property": ["Our DFT code, r²SCAN single point (10 atoms, 96 k-points): 8 s on 4 vCPUs (AMD EPYC).", "Our DFT code, HSE06 single point with band energies (10 atoms, 96 k-points, bands at 3 k-points): 15 min on 16 vCPUs (AMD EPYC).", "Our DFT code, r²SCAN single point with band energies (10 atoms, 225 k-points, bands at 4 k-points): 11 s on 4 vCPUs (AMD EPYC).", "Our DFT code, r²SCAN DFPT Γ-point phonons, permittivity and Born charges with their ground state (10 atoms, 135 k-points, further k-points of its own for the field's response): 41 s on 16 vCPUs (AMD EPYC).", "pydefect, finite-size charge corrections, 27 runs: 2 to 7 s each on 4 vCPUs, summing to 82 s.", "Its runs, timed or not, include those on the perfect crystal, and any on an element, but not those behind its hull of competing phases."]}}